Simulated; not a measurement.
{"formula": "Rb2InBr3", "space_group": "C2/c", "property": "effective masses", "method": {"name": "r²SCAN+rVV10 without spin–orbit coupling or phonons, as the bare bands' conductivity masses, averaged over each edge's carriers at 300 K", "program": "The DFT code and BoltzTraP2 26.3.1", "known_error": "In our tests against HSE06 with spin–orbit coupling, r²SCAN's mean masses were 8% off for the electrons of 12 semiconductors and 13% off for the holes of nine, which were mostly too light."}, "notes": ["A carrier's mass is the harmonic mean over directions.", "The distance to the next band is the least at one k-point, among the states within 0.1 eV of the edge.", "Spin–orbit coupling on its heavy atoms can change the masses markedly.", "Values are capped at 50 mₑ. A heavier mass is only rough, and the interpolation's noise can make it far too light.", "Coordinates of k are in the reciprocal axes of the conventional cell.", "The remaining notes are on the crystal's structure and ground state.", "The gap of a halide in r²SCAN+rVV10 is typically 25 to 35% too narrow, by our tests."], "caution": "The crystal's structure or ground state is in some doubt; see the notes after the results.", "structure": {"cell": {"a": 14.949, "b": 6.824, "c": 9.426, "beta": 108.25}, "sites": [["Rb", "8f", 0.1639, 0.0054, 0.0827], ["In", "4e", 0, 0.4599, 0.25], ["Br", "4e", 0, 0.8873, 0.25], ["Br", "8f", 0.1631, 0.4949, 0.5813]], "relaxed_in": "r²SCAN+rVV10", "starting_structure": "a calculated one from the Alexandria database"}, "values": {"electron_mass_mₑ": 0.93, "electron_masses_by_direction_mₑ": {"at 7° from c": 0.46, "at 7° from the normal to the bc plane": 1.4, "along b": 2.8}, "electron_density_of_states_mass_mₑ": 1.6, "effective_density_of_conduction_states_at_300_K_per_cm3": 4.9e+19, "conduction_bottom_at": "zone-boundary point k = (1, 0, 0)", "distance_to_the_next_conduction_band_eV": 0.06, "hole_mass_mₑ": 1.2, "hole_masses_by_direction_mₑ": {"along b": 0.4, "at 10° from c": 14, "at 10° from the normal to the bc plane": "over 50"}, "hole_density_of_states_mass_mₑ": 6.0, "effective_density_of_valence_states_at_300_K_per_cm3": 3.7e+20, "valence_top_at": "near k = (0.25, 0.5, 0.25)", "distance_to_the_next_valence_band_eV": 0.0}, "ground_state": {"method": "r²SCAN+rVV10", "program": "dft", "energy_above_hull_meV_per_atom": 32, "magnetic_order": "none"}, "notes_on_the_results": {"notes": ["Holes, whose edge lies at a point near k = (0.25, 0.5, 0.25): 0.40 mₑ along b, 13.6 at 10° from c and 100 at 10° from the normal to the bc plane, with a harmonic mean of 1.16. Their density-of-states mass, with all bands and valleys, is 5.99 mₑ. At the edge's own wavevector, the next band lies 0.10 eV lower. Among the states within 0.1 eV of the edge, that vertical distance falls to zero.", "The remaining notes are on the crystal's structure and ground state.", "The crystal's relaxation moved far from the starting structure."]}, "run_times": {"this_property": ["r²SCAN+rVV10 single point with band energies, 6 runs (12 atoms, 30 k-points): from 5 s (bands at 39 k-points) to 37 s (bands at 320 k-points) on 16 vCPUs (Intel Xeon), summing to 2.4 min.", "r²SCAN+rVV10 single point with band energies (12 atoms, 30 k-points, bands at 1 k-point): 21 s on 4 vCPUs (Intel Xeon).", "BoltzTraP2, band interpolation and Boltzmann transport (12 atoms, 5 bands, 766 irreducible k-points): 15 s on 4 vCPUs (AMD EPYC).", "Together these used 40 vCPU-minutes."]}}